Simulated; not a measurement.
{"material": "amorphous SiO₂/largely crystalline HfO₂ with an oxide layer of 75% Nd and 25% Dy", "family": "dipole layers between amorphous silica and largely crystalline hafnia", "design": {"dopant": "Dy", "codopant": "Nd", "share": 75}, "added_cations_1e14_per_cm2": {"Dy": 1.81, "Nd": 5.44}, "method": "Learned potentials made this structure. NEP89 quenched the two films, and PET-MAD relaxed them, and then, with every mass set to 25 u, melted the middle of the stack at 5000 K, held it at 3200 K for 4.5 ps, cooled it to 1400 K in 9 ps and then to 100 K, and relaxed it. r²SCAN in our DFT code at 500 eV (PAW, Γ point, dipole correction) then relaxed it for up to 12 steps, towards 0.12 eV/Å. Atoms tagged 0 stayed where the potentials put them, and those tagged 2 moved as one body. The undoped stacks' and crystalline oxides' values were calculated beforehand in our DFT code, with the same PAW files. A threshold shift is the vacuum step of a blank, which is the same stack with a layer of HfO₂, less this stack's. The learned potential is poor for open 4f shells, so it melted Y in place of Dy, and only the DFT relaxation tells the two apart. There Dy is trivalent, with its 4f electrons held in the core, so their levels are left out of the gap. The learned potential is poor for open 4f shells, so it melted La in place of Nd, and only the DFT relaxation tells the two apart. There Nd is trivalent, with its 4f electrons held in the core, so their levels are left out of the gap.", "check_against_measurements": "This method missed its check: for six elements, differences between mean shifts were 0.32 V off, where 0.25 was allowed and predicting no change gives 0.44. That supports a large change's direction, and not its size. The other quantities are unchecked. Measured with Dy alone, in other stacks: about −0.25 V from a 1 nm cap, of which an unknown share reached the interface (Van Elshocht et al., Journal of Vacuum Science and Technology B 27, 209, 2009). No measured shift was compared for Nd.", "limits": "There is no silicon channel, gate metal or fixed charge, and the layer was put at the interface by hand. The potentials have no explicit long-range electrostatics. PET-MAD's energies favour large dipoles more than r²SCAN's do, so it probably exaggerates differences between layers. The slab's free faces can set its gap. The melt's height is fixed by an assumed volume for each oxide, which the added thickness mostly repeats.", "note": "This is one small glass. Its step scatters from glass to glass by 0.6 to 1.2 V, depending on the layer, so only the mean of many is a prediction. A state's shares are as our DFT code divides it among the atoms, and another division would give other shares.", "caution": "Some of these results are doubtful; see the notes after them.", "zero_of_the_shifts": "The blank only adds HfO₂ to HfO₂, which should shift nothing, yet its vacuum step lies 0.26 ± 0.05 V from that of the stack with no layer, for an unknown cause. So the zero of these shifts is unsure by about that much, and those from the blank were mostly more negative than the measured ones.", "threshold_shift_of_all_cells_V": {"mean": -0.584, "standard_error": 0.072, "cells": 128, "mean_from_the_stack_with_no_layer": -0.319}, "r2SCAN": {"vacuum_step_hafnia_less_silica_eV": -0.851, "slab_gap_eV": 4.435, "highest_filled_state_shares": {"Si": 0.0, "O": 0.95, "Hf": 0.04, "Dy": 0.0, "Nd": 0.0}, "lowest_empty_state_shares": {"Si": 0.02, "O": 0.54, "Hf": 0.13, "Dy": 0.06, "Nd": 0.24}, "threshold_shift_V": -0.545, "largest_force_left_eV_per_angstrom": 0.102, "dopants": {"Dy": {"effective_coordination_number": 5.25, "oxygen_bond_angstrom": 2.264, "share_of_its_oxygens_on_Si": 0.55, "share_of_its_oxygens_on_Hf": 0.36}, "Nd": {"effective_coordination_number": 5.73, "oxygen_bond_angstrom": 2.405, "share_of_its_oxygens_on_Si": 0.38, "share_of_its_oxygens_on_Hf": 0.62}}, "Si_O_Si_bridges": 44, "oxygens_on_one_Si": 9, "O_O_bonds": 0}, "structure_from_the_learned_potentials": {"cell_angstrom": [10.5, 10.5, 29.0], "elements": "Si O O Si O O O O O O O O O O Si O O O O Si O Si O Si O O O Si O O Si O Si Si O O O O O Si O O Si Si Si Si Si O O O O O O Si Si O O O Si Si Si Si O O O O O O Si Si O O O O Hf O O Hf Hf O O Hf O O O O O Hf Hf O O Hf Hf O O Hf O O O O O Hf O O O Hf Hf Hf O O Hf O O O Hf O O O O O O O O Hf O Hf Hf Hf Hf O O O O O O O O Hf Hf Hf Hf O O O O O O Dy Nd O O Nd O O O O Nd O Nd Nd Nd O Dy O", "tags": "10011111001101001000000010101101100110010001010000011001001111001111100122122122222111111222112121112121222112121222112211221121211122121222111111111111111111111111", "positions_angstrom": [[5.627, 5.595, 9.724], [6.033, 1.217, 6.153], [3.886, 8.082, 8.469], [3.234, 5.615, 11.814], [8.067, 6.779, 13.758], [0.172, 7.242, 11.569], [9.192, 3.221, 9.183], [6.472, 6.98, 10.008], [4.447, 2.524, 7.88], [1.002, 2.716, 5.116], [5.253, 2.13, 11.322], [6.453, 4.283, 10.237], [8.086, 0.843, 7.839], [1.489, 8.064, 9.59], [3.244, 1.565, 8.409], [6.092, 9.52, 7.685], [1.595, 5.136, 11.647], [9.304, 9.105, 7.888], [6.905, 5.936, 5.882], [1.547, 9.244, 5.72], [5.449, 5.414, 8.132], [9.769, 4.477, 8.349], [0.288, 3.91, 7.248], [2.596, 6.413, 5.843], [7.86, 9.344, 9.999], [10.462, 9.365, 5.441], [9.672, 0.657, 9.797], [6.982, 0.121, 6.855], [3.489, 3.8, 12.111], [3.94, 5.871, 13.278], [2.14, 1.703, 5.731], [10.394, 2.29, 11.598], [7.414, 8.282, 13.58], [4.805, 9.402, 8.656], [7.857, 9.764, 5.787], [7.858, 2.094, 11.14], [2.825, 7.352, 11.775], [8.753, 5.523, 7.658], [1.642, 5.239, 5.245], [3.635, 2.365, 11.366], [5.622, 3.816, 5.98], [9.032, 7.354, 5.824], [8.516, 5.862, 6.094], [9.377, 2.164, 10.394], [4.952, 2.414, 6.329], [1.969, 0.117, 12.995], [9.152, 8.893, 6.252], [4.192, 6.049, 5.823], [2.104, 0.169, 5.179], [2.278, 7.878, 5.138], [9.487, 4.816, 5.234], [2.962, 2.074, 9.91], [1.342, 9.564, 11.857], [5.515, 5.344, 6.496], [2.284, 7.912, 8.22], [5.3, 9.386, 10.184], [2.138, 6.531, 7.398], [2.01, 1.713, 7.367], [8.721, 10.218, 8.907], [1.546, 8.112, 11.187], [0.121, 5.622, 11.086], [6.569, 3.125, 11.369], [3.814, 0.082, 8.247], [1.738, 9.137, 7.323], [0.039, 5.393, 9.491], [2.719, 1.44, 12.344], [4.188, 5.64, 10.466], [3.559, 4.203, 18.417], [6.602, 8.495, 10.588], [0.465, 4.179, 5.658], [3.65, 2.209, 5.381], [2.797, 3.174, 15.383], [7.352, 9.99, 23.818], [2.104, 2.979, 23.835], [7.1, 8.056, 19.664], [2.104, 9.983, 23.823], [4.547, 6.476, 23.884], [5.039, 10.242, 18.294], [5.976, 2.979, 22.343], [9.791, 2.983, 23.881], [7.351, 2.986, 23.811], [0.731, 9.984, 22.351], [9.793, 6.486, 23.875], [7.388, 4.384, 15.403], [2.907, 6.642, 18.76], [6.378, 10.073, 20.112], [0.878, 8.395, 18.018], [7.36, 2.397, 16.24], [7.42, 4.836, 19.748], [2.104, 6.486, 23.833], [4.547, 2.974, 23.879], [0.733, 2.985, 22.36], [1.998, 4.797, 19.644], [6.752, 1.095, 17.891], [10.116, 4.734, 22.066], [3.56, 2.268, 17.051], [2.14, 8.231, 21.871], [3.399, 9.616, 19.395], [8.716, 9.258, 13.501], [4.114, 1.507, 19.016], [7.388, 8.233, 21.866], [1.904, 8.222, 19.686], [10.114, 8.235, 22.06], [8.707, 3.318, 19.448], [2.143, 4.736, 21.878], [8.646, 8.234, 23.448], [3.396, 1.226, 23.456], [7.521, 1.453, 19.73], [5.552, 8.059, 18.182], [7.39, 4.741, 21.862], [2.345, 0.973, 19.782], [4.547, 9.976, 23.882], [5.891, 6.386, 20.206], [9.793, 9.984, 23.874], [8.643, 1.234, 23.445], [7.387, 1.234, 21.86], [1.222, 2.898, 20.2], [0.96, 6.454, 20.293], [10.115, 1.237, 22.061], [4.86, 1.227, 22.06], [4.655, 6.143, 16.163], [9.302, 2.241, 16.812], [4.865, 4.73, 22.068], [3.396, 8.226, 23.457], [6.308, 3.027, 20.262], [4.72, 5.944, 18.114], [8.643, 4.734, 23.448], [8.574, 4.681, 13.753], [5.977, 9.98, 22.349], [6.56, 5.113, 17.969], [1.566, 1.513, 17.981], [4.114, 0.352, 16.688], [2.14, 1.238, 21.872], [4.863, 8.228, 22.066], [9.578, 7.744, 16.025], [7.353, 6.485, 23.827], [0.989, 9.998, 20.26], [0.734, 6.484, 22.356], [5.982, 6.48, 22.354], [3.399, 4.727, 23.462], [10.319, 2.635, 18.44], [1.736, 7.549, 14.937], [6.411, 8.39, 14.833], [10.358, 5.427, 14.512], [9.458, 2.951, 14.034], [8.041, 8.793, 18.064], [0.689, 0.712, 13.796], [9.001, 1.02, 13.228], [3.943, 7.98, 14.416], [6.767, 3.835, 12.807], [0.678, 4.503, 18.172], [1.171, 3.287, 13.585], [9.368, 0.874, 19.172], [8.413, 6.544, 19.475], [5.329, 2.877, 16.394], [6.568, 8.426, 12.198], [0.962, 6.445, 16.723], [9.423, 4.956, 11.877], [7.454, 6.947, 16.472], [4.937, 4.204, 14.549], [9.794, 9.894, 17.35], [3.104, 9.896, 13.808], [10.303, 7.603, 13.935], [7.444, 1.234, 14.756]]}, "structure_after_r2SCAN": {"cell_angstrom": [10.5, 10.5, 29.0], "elements": "Si O O Si O O O O O O O O O O Si O O O O Si O Si O Si O O O Si O O Si O Si Si O O O O O Si O O Si Si Si Si Si O O O O O O Si Si O O O Si Si Si Si O O O O O O Si Si O O O O Hf O O Hf Hf O O Hf O O O O O Hf Hf O O Hf Hf O O Hf O O O O O Hf O O O Hf Hf Hf O O Hf O O O Hf O O O O O O O O Hf O Hf Hf Hf Hf O O O O O O O O Hf Hf Hf Hf O O O O O O Dy Nd O O Nd O O O O Nd O Nd Nd Nd O Dy O", "tags": "10011111001101001000000010101101100110010001010000011001001111001111100122122122222111111222112121112121222112121222112211221121211122121222111111111111111111111111", "positions_angstrom": [[5.623, 5.559, 9.726], [6.033, 1.217, 6.153], [3.886, 8.082, 8.469], [3.231, 5.53, 11.815], [8.052, 6.639, 13.76], [0.168, 7.157, 11.553], [9.184, 3.207, 9.153], [6.449, 6.95, 10.015], [4.447, 2.524, 7.88], [1.002, 2.716, 5.116], [5.27, 2.084, 11.248], [6.474, 4.252, 10.209], [8.086, 0.843, 7.839], [1.482, 8.029, 9.583], [3.244, 1.565, 8.409], [6.092, 9.52, 7.685], [1.583, 5.035, 11.679], [9.304, 9.105, 7.888], [6.905, 5.936, 5.882], [1.547, 9.244, 5.72], [5.449, 5.414, 8.132], [9.769, 4.477, 8.349], [0.288, 3.91, 7.248], [2.596, 6.413, 5.843], [7.858, 9.318, 9.984], [10.462, 9.365, 5.441], [9.664, 0.637, 9.805], [6.982, 0.121, 6.855], [3.476, 3.704, 12.13], [3.979, 5.784, 13.25], [2.14, 1.703, 5.731], [10.464, 2.294, 11.53], [7.437, 8.17, 13.593], [4.805, 9.402, 8.656], [7.857, 9.764, 5.787], [7.89, 2.087, 11.128], [2.798, 7.251, 11.768], [8.753, 5.523, 7.658], [1.642, 5.239, 5.245], [3.654, 2.288, 11.353], [5.622, 3.816, 5.98], [9.032, 7.354, 5.824], [8.516, 5.862, 6.094], [9.4, 2.164, 10.37], [4.952, 2.414, 6.329], [2.011, 0.006, 12.969], [9.152, 8.893, 6.252], [4.192, 6.049, 5.823], [2.104, 0.169, 5.179], [2.278, 7.878, 5.138], [9.487, 4.816, 5.234], [2.945, 2.067, 9.905], [1.334, 9.496, 11.822], [5.515, 5.344, 6.496], [2.284, 7.912, 8.22], [5.307, 9.366, 10.185], [2.138, 6.531, 7.398], [2.01, 1.713, 7.367], [8.713, 10.212, 8.907], [1.534, 8.037, 11.177], [0.122, 5.54, 11.085], [6.576, 3.086, 11.334], [3.814, 0.082, 8.247], [1.738, 9.137, 7.323], [0.075, 5.354, 9.484], [2.8, 1.305, 12.317], [4.178, 5.548, 10.46], [3.572, 3.934, 18.282], [6.607, 8.466, 10.586], [0.465, 4.179, 5.658], [3.65, 2.209, 5.381], [2.868, 2.971, 15.216], [7.366, 9.693, 23.631], [2.118, 2.682, 23.648], [7.063, 7.752, 19.516], [2.118, 9.687, 23.636], [4.562, 6.179, 23.697], [5.061, 9.944, 18.097], [5.991, 2.682, 22.156], [9.806, 2.686, 23.694], [7.366, 2.689, 23.624], [0.746, 9.687, 22.164], [9.807, 6.189, 23.688], [7.425, 4.188, 15.36], [2.791, 6.369, 18.42], [6.368, 9.784, 19.934], [0.802, 8.206, 17.908], [7.398, 2.142, 16.072], [7.398, 4.537, 19.545], [2.118, 6.189, 23.646], [4.562, 2.677, 23.692], [0.748, 2.688, 22.173], [1.962, 4.484, 19.426], [6.795, 0.777, 17.689], [10.131, 4.437, 21.879], [3.605, 1.976, 16.86], [2.154, 7.935, 21.684], [3.405, 9.322, 19.19], [8.768, 9.121, 13.605], [4.151, 1.206, 18.822], [7.403, 7.936, 21.679], [1.909, 7.955, 19.501], [10.129, 7.938, 21.873], [8.608, 3.039, 18.972], [2.157, 4.439, 21.691], [8.661, 7.937, 23.261], [3.41, 0.93, 23.269], [7.516, 1.16, 19.532], [5.495, 7.76, 18.008], [7.404, 4.445, 21.675], [2.371, 0.679, 19.595], [4.561, 9.679, 23.695], [5.83, 6.088, 20.017], [9.807, 9.687, 23.687], [8.657, 0.937, 23.258], [7.401, 0.938, 21.673], [1.182, 2.599, 19.992], [0.988, 6.158, 20.096], [10.13, 0.94, 21.874], [4.874, 0.93, 21.873], [4.757, 5.912, 15.986], [9.375, 1.652, 16.575], [4.88, 4.433, 21.882], [3.41, 7.929, 23.27], [6.326, 2.739, 20.08], [4.692, 5.711, 17.961], [8.658, 4.437, 23.261], [8.589, 4.529, 13.715], [5.992, 9.683, 22.162], [6.54, 4.916, 17.791], [1.62, 1.233, 17.787], [4.139, 0.058, 16.498], [2.154, 0.942, 21.685], [4.878, 7.931, 21.879], [9.529, 7.49, 15.964], [7.368, 6.188, 23.64], [1.021, 9.725, 20.095], [0.748, 6.188, 22.17], [5.997, 6.183, 22.167], [3.413, 4.43, 23.275], [10.329, 2.289, 18.192], [1.756, 7.31, 14.961], [6.367, 8.235, 14.802], [10.394, 5.235, 14.451], [9.461, 2.798, 13.963], [7.931, 8.497, 17.909], [0.741, 0.673, 13.73], [9.053, 0.874, 13.132], [3.914, 7.784, 14.435], [6.718, 3.786, 12.781], [0.666, 4.178, 17.93], [1.19, 3.143, 13.511], [9.386, 0.596, 19.046], [8.391, 6.256, 19.406], [5.378, 2.602, 16.25], [6.649, 8.396, 12.189], [0.83, 6.238, 16.698], [9.387, 4.892, 11.828], [7.345, 6.712, 16.325], [4.947, 4.05, 14.484], [9.682, 9.613, 17.2], [3.078, 9.703, 13.782], [10.345, 7.41, 13.927], [7.378, 1.11, 14.503]]}, "notes_on_the_results": {"known_limit": "Where our DFT code holds a lanthanide's 4f shell in the core, it uses pslibrary's PAW files with an added f projector. That projector was set by agreement with VASP, so a repeat in VASP isn't wholly independent. "}, "run_times": ["melt and quench of 2 cells with the learned potential PET-MAD, 64 runs (164 atoms): 2,217 to 6,336 s each on 4 vCPUs (AMD EPYC, Intel Xeon).", "r²SCAN relaxation in our DFT code, 128 runs (164 atoms): 153 to 1,060 s each on 16 vCPUs (AMD EPYC, Intel Xeon).", "HSE06 single point in our DFT code, 4 runs (164 atoms): 430 to 1,171 s each on 16 vCPUs (AMD EPYC, Intel Xeon)."]}